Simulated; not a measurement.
{"formula": "La2Ti2SiO9", "space_group": "C2/m", "property": "orbital make-up of the electronic states", "method": {"name": "r²SCAN, with Löwdin's projections of the states", "program": "our DFT code", "known_error": "In our tests on 61 crystals, our DFT code and VASP agreed within 0.05 eV on a centre and 1 point on a share nine times in ten, but another choice of orbitals often changes a share by 10 to 60% of itself, and typically moves a centre by 0.1 eV, or by 0.3 for an early metal's d and 0.7 for a metal's p."}, "notes": ["Our DFT code projects the states on free atoms' orbitals, made orthogonal by Löwdin's method, and our own script averages over energy, so counts and shares are approximate.", "A shell's centre is the mean energy of the middle 80% of its filled states, over all its element's atoms, and its marks are the means around their 10% and 90% points. Its count includes its share of the bonds, so a formally empty shell has one too.", "What a shell has below the lowest energy that is counted, as in the 2s bands of N, O and F, is left out, so its count can be short.", "Energies are from the valence-band top, and states are counted down to −12 eV. A shell may have gaps between its marks, so its centre is a mean and needn't be a level. Weight in a distant band can pull a mark far out, and the centre too.", "The shares of the highest filled and the lowest empty state are means over any states that are degenerate with them. Those within 0.3 eV can differ, since a flatter band nearby can outweigh that state.", "The rest of the states lies in shells that aren't named, such as most elements' outer s, or in no orbital, as between the atoms. Most metals' empty p shells aren't projected on, so their neighbours' counts and shares take in part of that weight.", "The d shell of La is wide enough to take in part of the neighbours' states, so its weight in the filled states can be too high.", "The f shell of La is empty in the free atom, so its count is mixed in from other states, and its weight in the filled states depends much on the projection.", "The remaining notes are on the crystal's structure and ground state.", "In a wide-gap oxide of Ti, V, Nb, Ta, Mo or W, the gap in r²SCAN is typically 0 to 15% below the measured edge of absorption, by our tests."], "structure": {"cell": {"a": 17.023, "b": 5.744, "c": 7.662, "beta": 111.09}, "sites": [["La", "4i", 0.1057, 0, 0.6948], ["La", "4i", 0.2113, 0, 0.3044], ["Ti", "4g", 0, 0.2412, 0], ["Ti", "4i", 0.4187, 0, 0.5523], ["Si", "4i", 0.3382, 0, 0.0207], ["O", "4h", 0, 0.2783, 0.5], ["O", "4i", 0.0243, 0, 0.1779], ["O", "4i", 0.2452, 0, 0.8688], ["O", "4i", 0.3461, 0, 0.2366], ["O", "4i", 0.4724, 0, 0.8141], ["O", "8j", 0.1168, 0.2575, 0.0123], ["O", "8j", 0.1605, 0.2605, 0.482]], "relaxed_in": "r²SCAN", "starting_structure": "a measured one from the Crystallography Open Database"}, "values": {"filled_shells": {"La 5d": {"electrons_per_atom": 1.1, "centre_eV": -2.29, "lower_mark_eV": -4.1, "upper_mark_eV": -0.7}, "La 4f": {"electrons_per_atom": 0.2, "centre_eV": -1.31, "lower_mark_eV": -3.2, "upper_mark_eV": -0.3}, "Ti 3d": {"electrons_per_atom": 1.9, "centre_eV": -2.95, "lower_mark_eV": -4.5, "upper_mark_eV": -1.3}, "Si 3p": {"electrons_per_atom": 0.8, "centre_eV": -3.88, "lower_mark_eV": -4.9, "upper_mark_eV": -1.7}, "O 2p": {"electrons_per_atom": 4.9, "centre_eV": -2.02, "lower_mark_eV": -4.3, "upper_mark_eV": -0.4}}, "shares_within_0.3_eV_of_the_valence_band_top_percent": {"O 2p": 93, "La 5d": 2, "Ti 3d": 1, "La 4f": 1, "the rest": 2}, "shares_within_0.3_eV_of_the_conduction_band_bottom_percent": {"Ti 3d": 80, "O 2p": 15, "La 5d": 1, "La 4f": 1, "the rest": 3}, "shares_of_the_highest_filled_state_percent": {"O 2p": 93, "La 5d": 2, "La 4f": 2, "Ti 3d": 1, "the rest": 1}, "shares_of_the_lowest_empty_state_percent": {"Ti 3d": 81, "O 2p": 14, "La 5d": 2, "La 4f": 1, "the rest": 3}}, "ground_state": {"method": "r²SCAN", "program": "our DFT code", "energy_above_hull_meV_per_atom": 0, "magnetic_order": "none"}, "run_times": {"this_property": ["Our DFT code, r²SCAN single point with density of states (28 atoms, 100 k-points, 800-point k-mesh for the density of states): 72 s on 16 vCPUs (AMD EPYC)."]}}